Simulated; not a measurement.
{"formula": "HfTiSnC", "space_group": "P6_3mc", "property": "band gap", "method": {"name": "HSE06, without phonons or spin–orbit coupling", "program": "dft", "known_error": "In our tests HSE06 closed several narrow gaps, of up to 0.3 eV, and an optical one of 0.75 eV. A zero can also be false where the real crystal has a lower symmetry."}, "structure": {"cell": {"a": 3.254, "c": 14.081}, "sites": [["Hf", "2b", "1/3", "2/3", 0], ["Ti", "2b", "1/3", "2/3", 0.3343], ["Sn", "2b", "1/3", "2/3", 0.6726], ["C", "2a", 0, 0, 0.4114]], "relaxed_in": "r²SCAN", "starting_structure": "a calculated one from the Open Quantum Materials Database"}, "values": {"band_gap_eV": 0.0, "band_gap_with_spin_orbit_eV": null}, "ground_state": {"method": "r²SCAN", "program": "dft", "energy_above_hull_meV_per_atom": 19, "band_gap_eV": 0.0, "band_gap_with_spin_orbit_eV": 0.0, "magnetic_order": "none"}, "notes_on_the_results": {"notes": ["HSE06 with spin–orbit coupling wasn't run, since so plain a metal would have no gap with it either."]}, "run_times": {"this_property": ["HSE06 single point with band energies (8 atoms, 128 k-points, bands at 5 k-points): 39 s on 16 vCPUs (AMD EPYC)."]}}